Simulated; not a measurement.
{"formula": "KAcTe2", "space_group": "R-3m", "property": "electric field gradients and quadrupole couplings", "method": {"name": "r²SCAN+rVV10", "program": "dft", "known_error": "In our tests on 74 crystals, 83 quadrupole couplings of various elements lay typically 10% from the measured ones, and within 25% four times in five, though small ones can be far off."}, "notes": ["The gradients are for atoms at rest. Vzz is the tensor's principal value of largest size. A coupling is the size of eQVzz/h, for the isotope's tabulated quadrupole moment Q (Stone, IAEA, INDC(NDS)-0833, 2021).", "Spin–orbit coupling is left out, which can move the gradients at and beside Te. In our tests it moved some heavy elements' by next to nothing, and Bi's in Bi₂Se₃ by over half.", "We haven't compared a gradient at Ac with measurement, so the known error doesn't cover it.", "The remaining notes are on the crystal's structure and ground state.", "The gap in r²SCAN+rVV10 is typically 20 to 30% too narrow, by our tests.", "With spin–orbit coupling a gap in r²SCAN+rVV10 is usually too narrow, so it needn't be nearer the real one than the gap without."], "values": {"sites": {"K": {"Vzz_1e21_V_per_m2": -0.38, "asymmetry": 0.0, "Vzz_axis": "along c", "isotope": "39K", "quadrupole_coupling_size_MHz": 0.555, "highest_NQR_line_MHz": 0.278}, "Ac": {"Vzz_1e21_V_per_m2": 4.22, "asymmetry": 0.0}, "Te": {"Vzz_1e21_V_per_m2": 0.053, "asymmetry": 0.0}}}, "structure": {"cell": {"a": 4.819, "c": 24.303}, "sites": [["K", "3a", 0, 0, 0], ["Ac", "3b", 0, 0, 0.5], ["Te", "6c", 0, 0, 0.2426]], "relaxed_in": "r²SCAN+rVV10", "starting_structure": "a calculated one from the Alexandria database"}, "ground_state": {"method": "r²SCAN+rVV10", "program": "dft", "energy_above_hull_meV_per_atom": 0, "magnetic_order": "none"}, "run_times": {"this_property": ["r²SCAN+rVV10 single point with electric field gradients (4 atoms, 256 k-points): 23 s on 4 vCPUs (Intel Xeon)."]}}